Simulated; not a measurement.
{"formula": "RbAgPuSe3", "space_group": "Cmcm", "property": "altermagnetism and spin splitting", "method": {"name": "r²SCAN+rVV10", "program": "dft", "known_error": "Its classing of a given order agreed with a second analysis for all 137 antiferromagnets in our tests, so it is as sure as the calculated order and structure."}, "notes": ["The values leave out spin–orbit coupling.", "The remaining notes are on the crystal's structure and ground state.", "A partly filled 5f shell has several states in r²SCAN, and a calculation can end in one that is up to 0.1 eV per atom above the lowest, with another gap and another ranking of the magnetic orders.", "The moments on plutonium are the spins alone, without the orbital moment, which opposes the spin and is usually as large or larger. The real moments on plutonium, and their order, may be quite different, or they may vanish. With five 5f electrons plutonium's real moment is about 1 μB at most, and with six it is zero, so a larger spin here doesn't mean a larger real moment.", "r²SCAN puts the filled 5f levels of plutonium too high and the empty ones too low, so the real gap may be much wider than r²SCAN's.", "r²SCAN+rVV10 can choose the wrong magnetic order, or give one to a crystal that really has none."], "caution": "The crystal's structure or ground state is in some doubt; see the notes after the results.", "values": {"is_altermagnet": false, "largest_spin_moment_within_a_sphere_μB": 4.29, "best_other_order_less_best_altermagnet_meV_per_magnetic_atom": -21}, "structure": {"cell": {"a": 4.249, "b": 14.728, "c": 10.815}, "sites": [["Rb", "4c", 0, 0.2536, 0.25], ["Ag", "4c", 0, 0.5429, 0.25], ["Pu", "4a", 0, 0, 0], ["Se", "4c", 0, 0.9357, 0.25], ["Se", "8f", 0, 0.3738, 0.54]], "relaxed_in": "r²SCAN+rVV10", "starting_structure": "a calculated one from the Open Quantum Materials Database"}, "ground_state": {"method": "r²SCAN+rVV10", "program": "dft", "energy_above_hull_meV_per_atom": 0, "magnetic_order": "antiferromagnetic"}, "notes_on_the_results": {"notes": ["In the calculated order, spins are parallel out to 6.88 Å, and opposed in all of the Pu–Pu pairs at 7.66 Å and in none at 8.50 Å. The real crystal's pattern can be another.", "It isn't an altermagnet, since a translation takes one spin's atoms to the other's, which makes the two spins' bands the same at every k-point. Of the orders that were searched, the best altermagnet lies 21 meV per Pu higher. That compares the best order of each sort on the structure and k-points of the search's rougher runs, and so leaves out what each gains by relaxing.", "The remaining notes are on the crystal's structure and ground state.", "The ground state's band edges weren't searched for again with spin–orbit coupling, so its gap with that may be too wide."]}}